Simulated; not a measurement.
{"formula": "BaCu2F8", "space_group": "P-1", "property": "refractive index and optical absorption", "method": {"name": "r²SCAN by independent particles, moved to HSE06's gap, without excitons, local fields, phonons or spin–orbit coupling", "program": "dft", "known_error": "We have no test on magnets, and in our tests on 54 other crystals with direct gaps over 1.2 eV, it missed the refractive index measured below the gap by 3% on average."}, "notes": ["The onsets share the error of HSE06's gap. In our tests on 44 magnetic insulators of 3d metals, HSE06 missed the measured gap, mostly an edge of absorption, by 0.7 eV on average, and was usually too wide.", "Coordinates of k are in the reciprocal axes of the conventional cell.", "The remaining notes are on the crystal's structure and ground state.", "r²SCAN can choose the wrong magnetic order, or give one to a crystal that really has none."], "caution": "Some of these results are doubtful; see the notes after them.", "structure": {"cell": {"a": 4.654, "b": 6.188, "c": 5.861, "alpha": 75.57, "beta": 70.88, "gamma": 89.7}, "sites": [["Ba", "1a", 0, 0, 0], ["Cu", "2i", 0.4943, 0.492, 0.2539], ["F", "2i", 0.3964, 0.7887, 0.1985], ["F", "2i", 0.3857, 0.7926, 0.7049], ["F", "2i", 0.2279, 0.4198, 0.0862], ["F", "2i", 0.2287, 0.4171, 0.5974]], "relaxed_in": "r²SCAN", "starting_structure": "a calculated one from the Alexandria database"}, "values": {"refractive_index_at_long_wavelengths": 1.67, "electronic_permittivity": 2.79, "refractive_index_at_589_nm": 1.73, "refractive_index_at_589_nm_by_polarisation": {"at 24° from a": 1.68, "at 13° from c": 1.74, "at 13° from b": 1.76}, "birefringence_at_long_wavelengths": 0.079, "birefringence_at_589_nm": 0.082, "abbe_number": 15, "onset_of_direct_absorption_at_1_per_μm_eV": 3.27, "onset_above_band_gap_eV": 0.35, "onset_of_direct_absorption_at_10_per_μm_eV": 3.97, "direct_absorption_at_589_nm_per_μm": 0, "efficiency_of_an_ideal_solar_cell_0.5_μm_thick_by_direct_absorption_percent": 2.5}, "ground_state": {"method": "r²SCAN", "program": "dft", "energy_above_hull_meV_per_atom": 59, "magnetic_order": "ferromagnetic", "kind_of_order_is_decided_in_this_method": false}, "notes_on_the_results": {"notes": ["Every transition is moved up by 1.95 eV, which makes the least direct gap 3.00 eV, as in HSE06. The band gap in HSE06 is 2.92 eV, and without phonons nothing is absorbed between the two.", "The transition across r²SCAN's least direct gap, at a point near k = (0.23, −0.48, 0.11), is forbidden or nearly so: its Kane energy 2|p|²/m is under 0.01 eV. The first transition at that point whose mean Kane energy is 1 eV or more lies 2.81 eV higher.", "Some polarisation reaches 1 per μm at 3.24 eV, and at 3.40 eV all of them do, a spread of 0.16 eV. The first polarisation lies at 47° from a and the last at 30° from b, 84° apart.", "Up to 10 eV, the mean ε₂, smoothed by 0.1 eV, has peaks of 0.63 at 3.5 eV, 1.4 at 4.3 eV, 3.1 at 5.4 eV and 3.1 at 6.0 eV.", "Sunlight (AM1.5G) offers 2.3 mA/cm² above the band gap of 2.92 eV, of which a film 500 nm thick on a mirror, with no reflection at its front, absorbs 1.0 by direct transitions. With only the radiative loss of a perfect absorber with that gap, a film's efficiency would be 2.5%. That is as uncertain as the absorption near the edge.", "The shift exceeds the gap that it corrects, so the strength of the absorption near the edge is uncertain. Where that absorption is strong, the index is uncertain too, even at long wavelengths. In a magnet one shift for all transitions is crude, and those within an ion's own shell, which colour many such crystals, are missing.", "The remaining notes are on the crystal's structure and ground state.", "The crystal's relaxation moved far from the starting structure.", "The magnetic order is undecided, since the lowest states are too close to rank with confidence.", "The gap depends on the order: in r²SCAN and on the same k-points, another state, with opposed spins and no net moment, has a gap that is 0.05 eV wider.", "Without a U, the gap in r²SCAN of a compound with moments on an open d shell can be several times too narrow."]}, "run_times": {"this_property": ["HSE06 single point with band energies (11 atoms, 48 k-points, bands at 6 k-points, spin-polarised): 37 s on 16 vCPUs (Intel Xeon).", "r²SCAN single point with independent-particle optics (11 atoms, 288 k-points, 93 bands, k·p interpolation between the k-points, spin-polarised): 38 s on 16 vCPUs (Intel Xeon).", "r²SCAN single point with independent-particle optics (11 atoms, 288 k-points, 1 k-point for the optics, 20 empty bands, spin-polarised): 67 s on 16 vCPUs (Intel Xeon).", "Together these used 38 vCPU-minutes."]}}